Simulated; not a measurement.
{"formula": "TlPt2Se3", "space_group": "P-3m1", "property": "core-level binding energy in X-ray photoemission", "of": {"line": "Pt 4f7/2"}, "method": {"name": "HSE06 without the valence electrons' spin–orbit coupling, with a core electron taken out of one atom in a supercell of 48 atoms, and the valence electrons relaxed (ΔSCF)", "program": "dft", "known_error": "In our tests without moments, this calculation in HSE06 put 15 measured lines of elements past Ti too low by 0.4 to 2.8 eV, so only differences between one element's crystals should be set against measurements."}, "notes": ["The hole leaves the supercell charged. The DFT code adds 0.12 eV for its periodic images, with the electrons' permittivity of 13.8 to 16.9 that it gives in r²SCAN.", "Counted from the valence band's top, an energy tells as much of that top as of the atom's charge, and a spectrum that is counted from the Fermi level would lie higher.", "The sites of Pt are numbered as the structure lists them, and a value without a site is the mean over its atoms.", "The energies are the calculation's own, with no measured line to set their scale. In the supercell, the DFT code's search for a lower state of the electrons was off. Satellites, vibrations and surfaces are left out."], "caution": "The crystal's structure or ground state is in some doubt; see the notes after the results.", "values": {"binding_energy_from_the_valence_band_top_eV": 70.88, "binding_energy_from_the_valence_band_top_by_site_eV": {"Pt1": 71.4, "Pt2": 70.7}, "counted_from": "the valence band's top"}, "structure": {"cell": {"a": 7.465, "c": 6.019}, "sites": [["Tl", "2d", "1/3", "2/3", 0.3448], ["Pt", "1a", 0, 0, 0], ["Pt", "3e", 0.5, 0, 0], ["Se", "6i", 0.1695, 0.8305, 0.7916]], "relaxed_in": "r²SCAN", "starting_structure": "a calculated one from the Materials Project"}, "ground_state": {"method": "r²SCAN", "program": "dft", "energy_above_hull_meV_per_atom": 0, "magnetic_order": "none"}, "notes_on_the_results": {"notes": ["The same calculation in plain r²SCAN gives a mean of 71.92 eV. Part of that difference is the core's own, and alike in all of the element's crystals.", "The remaining notes are on the crystal's structure and ground state.", "Without spin–orbit coupling, a narrow gap in r²SCAN of a compound of Sb, Te, Hg or Tl can be too wide as well as too narrow."]}, "run_times": {"this_property": ["HSE06 single point (12 atoms, 36 k-points): 22 s on 16 vCPUs (AMD EPYC).", "r²SCAN DFPT permittivity and Born charges with their ground state (12 atoms, 150 k-points, 288-point k-mesh for the density and further k-points of its own for the field's response): 98 s on 16 vCPUs (AMD EPYC).", "pydefect, image-charge correction: 2 s on 4 vCPUs (AMD EPYC).", "HSE06 ΔSCF core-level binding energy from a ground state and a spin-polarised core-hole run, 2 runs (48 atoms, 9 k-points): 45 to 62 min each on 32 vCPUs.", "r²SCAN single point (12 atoms, 36 k-points): 12 s on 4 vCPUs (AMD EPYC).", "r²SCAN ΔSCF core-level binding energy from a ground state and a spin-polarised core-hole run, 2 runs (48 atoms, 9 k-points): 82 to 90 s each on 16 vCPUs (AMD EPYC).", "Together these used 58 vCPU-hours."]}}